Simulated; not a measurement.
{"formula": "Rb4TlBr5", "space_group": "I4/m", "property": "refractive index and optical absorption", "method": {"name": "r²SCAN+rVV10 by independent particles, moved to HSE06's gap, without excitons, local fields, phonons or spin–orbit coupling", "program": "dft", "known_error": "In our tests on 54 crystals with direct gaps over 1.2 eV, it missed the refractive index measured below the gap by 3% on average, while Abbe numbers were about a quarter too high, and absorption near the edge was often only half the measured."}, "notes": ["If p, d or f levels of Tl form a band edge, spin–orbit coupling mixes them, which can shrink the spread between polarisations.", "The onsets share the error of HSE06's gap. In our tests on ten halides of Tl or Pb, HSE06 without spin–orbit coupling missed the measured gap by 0.3 eV on average, either way.", "In our tests on five halides of Tl or Pb, HSE06's gap with the coupling was 0.4 to 1.0 eV narrower than the measured one.", "Coordinates of k are in the reciprocal axes of the conventional cell.", "The remaining notes are on the crystal's structure and ground state.", "Without spin–orbit coupling, the gap in r²SCAN+rVV10 of a halide of Tl or Pb is typically about 10% too narrow.", "With spin–orbit coupling a gap in r²SCAN+rVV10 is usually too narrow, so it needn't be nearer the real one than the gap without."], "caution": "Some of these results are doubtful; see the notes after them.", "structure": {"cell": {"a": 10.742, "c": 6.793}, "sites": [["Rb", "8h", 0.201, 0.4008, 0], ["Tl", "2a", 0, 0, 0], ["Br", "2b", 0, 0, 0.5], ["Br", "8h", 0.0978, 0.7045, 0]], "relaxed_in": "r²SCAN+rVV10", "starting_structure": "a calculated one from the Alexandria database"}, "values": {"refractive_index_at_long_wavelengths": 1.72, "electronic_permittivity": 2.96, "refractive_index_at_589_nm": 1.76, "refractive_index_at_589_nm_by_polarisation": {"across c": 1.75, "along c": 1.77}, "birefringence_at_long_wavelengths": 0.011, "birefringence_at_589_nm": 0.017, "abbe_number": 25, "onset_of_direct_absorption_at_1_per_μm_eV": 4.65, "onset_above_band_gap_eV": 0.01, "onset_of_direct_absorption_at_10_per_μm_eV": 4.65, "direct_absorption_at_589_nm_per_μm": 0, "efficiency_of_an_ideal_solar_cell_0.5_μm_thick_by_direct_absorption_percent": 0.0}, "ground_state": {"method": "r²SCAN+rVV10", "program": "dft", "energy_above_hull_meV_per_atom": 10, "magnetic_order": "none"}, "notes_on_the_results": {"notes": ["Every transition is moved up by 0.48 eV, which makes the least direct gap 4.65 eV, as in HSE06. That is also its band gap, to within 0.02 eV.", "The transition across r²SCAN+rVV10's least direct gap, at the zone-boundary point k = (0.5, 0, 0.5), is allowed: its Kane energy 2|p|²/m is 3.48 eV, as a mean over polarisations (0.05 across c and 10 along c).", "Some polarisation reaches 1 per μm at 4.65 eV, and at 5.17 eV all of them do, a spread of 0.53 eV. By axis, it is first reached at 5.17 eV across c and 4.65 eV along c.", "Up to 12 eV, the mean ε₂, smoothed by 0.1 eV, has peaks of 4.3 at 6.4 eV, 3.0 at 8.9 eV and 3.3 at 10.6 eV.", "Spin–orbit coupling, which is left out, narrows the least direct gap by 0.45 eV, and may move the onsets by as much."]}, "run_times": {"this_property": ["HSE06 single point with band energies (10 atoms, 3×3×3 k-mesh, bands at 4 k-points): 30 s on 16 vCPUs (Intel Xeon).", "r²SCAN+rVV10 single point with independent-particle optics (10 atoms, 45 k-points, 108 bands, k·p interpolation between the k-points): 57 s on 4 vCPUs (Intel Xeon).", "r²SCAN+rVV10 single point with independent-particle optics (10 atoms, 45 k-points, 1 k-point for the optics, 31 empty bands): 49 s on 4 vCPUs (Intel Xeon).", "Together these used 15 vCPU-minutes."]}}